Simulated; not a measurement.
{"formula": "UO2(NO3)2·6H2O", "space_group": "Cmc2_1", "property": "refractive index and optical absorption", "method": {"name": "r²SCAN+rVV10 by independent particles, moved to HSE06's gap, without excitons, local fields, phonons or spin–orbit coupling", "program": "dft", "known_error": "In our tests on three crystals of molecules or rare-gas atoms the refractive index was 6 to 9% too high, partly because their relaxed cells are denser than the measured ones."}, "notes": ["With an empty 5f shell, the real absorption can begin far under HSE06's gap. UO₃'s begins about 1 eV under it (Wei et al., Chem. Sci. 16, 6744, 2025), and uranyl salts absorb from 2.5 eV (Skrodzki et al., Sci. Rep. 8, 11629, 2018), though our HSE06 gives UO₂F₂ a gap of 5.0 eV. If p, d or f levels of uranium form a band edge, spin–orbit coupling mixes them, which can brighten a weak or forbidden transition, though not one that parity forbids, and can shrink the spread between polarisations. r²SCAN+rVV10 misplaces the f levels of uranium, so the transitions from or to them are unreliable.", "The nitrate ion also absorbs light near 4.1 eV, by an excitation within the ion, which a band gap leaves out (in water at 303 nm: Holliman et al., 2017, Sci. Rep. 7, 11105).", "The onsets rest on HSE06's gap, which is too narrow in such crystals, and leave out excitons, which lower a real edge and so take back much of that error, or reverse it. In our two tests, that gap lay 0.3 and 0.4 eV above the measured edge of absorption.", "The remaining notes are on the crystal's structure and ground state.", "Where empty 5f levels set the gap, that in r²SCAN+rVV10 can be far narrower than a hybrid functional's, and we haven't tested it against measurement.", "With spin–orbit coupling a gap in r²SCAN+rVV10 is usually too narrow, so it needn't be nearer the real one than the gap without."], "caution": "Some of these results are doubtful; see the notes after them.", "values": {"refractive_index_at_long_wavelengths": 1.61, "electronic_permittivity": 2.59, "refractive_index_at_589_nm": 1.63, "refractive_index_at_589_nm_by_polarisation": {"along a": 1.62, "along b": 1.68, "along c": 1.59}, "birefringence_at_long_wavelengths": 0.081, "birefringence_at_589_nm": 0.092, "abbe_number": 42, "onset_of_direct_absorption_at_1_per_μm_eV": 4.83, "onset_above_band_gap_eV": 0.01, "onset_of_direct_absorption_at_10_per_μm_eV": 5.11, "direct_absorption_at_589_nm_per_μm": 0, "efficiency_of_an_ideal_solar_cell_0.5_μm_thick_by_direct_absorption_percent": 0.0}, "measured": ["Measured: refractive index 1.4967 (at 589 nm).", "Measured: refractive index 1.4967 (orthorhombic, at 589 nm, single value listed).", "Measured: refractive index 1.4967 (orthorhombic, at 589 nm, 298 K)."], "structure": {"cell": {"a": 12.788, "b": 7.8, "c": 11.076}, "sites": [["N", "4a", 0, 0.0106, 0], ["N", "4a", 0, 0.2914, 0.296], ["H", "8b", 0.1309, 0.2923, 0.5802], ["H", "8b", 0.1303, 0.0507, 0.241], ["H", "8b", 0.2005, 0.1006, 0.6933], ["H", "8b", 0.2307, 0.3174, 0.9797], ["H", "8b", 0.2308, 0.4293, 0.8562], ["H", "8b", 0.236, 0.3605, 0.6401], ["U", "4a", 0, 0.3659, 0.9121], ["O", "4a", 0, 0.1416, 0.525], ["O", "4a", 0, 0.1463, 0.2511], ["O", "4a", 0, 0.2742, 0.7659], ["O", "4a", 0, 0.4581, 0.059], ["O", "8b", 0.084, 0.0947, 0.9855], ["O", "8b", 0.0839, 0.3676, 0.3207], ["O", "8b", 0.1862, 0.3749, 0.9185], ["O", "8b", 0.2033, 0.2639, 0.5956], ["O", "8b", 0.2023, 0.0112, 0.2357]], "relaxed_in": "r²SCAN+rVV10", "starting_structure": "a calculated one from the Materials Project"}, "ground_state": {"method": "r²SCAN+rVV10", "program": "dft", "energy_above_hull_meV_per_atom": 0, "magnetic_order": "none"}, "notes_on_the_results": {"notes": ["Every transition is moved up by 1.85 eV, which makes the least direct gap 4.82 eV, as in HSE06. That is also its band gap.", "The transition across r²SCAN+rVV10's least direct gap, at Γ, is forbidden or nearly so: its Kane energy 2|p|²/m is under 0.01 eV. The first transition at that point whose mean Kane energy is 1 eV or more lies 2.60 eV higher.", "Some polarisation reaches 1 per μm at 4.82 eV, and at 5.29 eV all of them do, a spread of 0.47 eV. By axis, it is first reached at 4.82 eV along a, 4.89 eV along b and 5.24 eV along c.", "Up to 12 eV, the mean ε₂, smoothed by 0.1 eV, has 6 peaks, of which the lowest in energy and the most prominent are 1.1 at 5.5 eV, 1.2 at 6.0 eV, 3.9 at 7.6 eV and 2.0 at 9.5 eV.", "Spin–orbit coupling, which is left out, narrows the least direct gap by 0.21 eV, and may move the onsets by as much.", "A uranyl group also absorbs light from about 2.5 eV (Skrodzki et al., 2018, Sci. Rep. 8, 11629), by an excitation within the group, which a band gap leaves out."]}, "run_times": {"this_property": ["HSE06 single point with band energies (58 atoms, 18 k-points, bands at 4 k-points): 3.3 min on 16 vCPUs (AMD EPYC).", "r²SCAN+rVV10 single point with independent-particle optics (58 atoms, 32 k-points, 281 bands, k·p interpolation between the k-points): 45 s on 16 vCPUs (AMD EPYC).", "r²SCAN+rVV10 single point with independent-particle optics (58 atoms, 32 k-points, 1 k-point for the optics, 105 empty bands): 80 s on 16 vCPUs (Intel Xeon).", "Together these used 87 vCPU-minutes."]}}